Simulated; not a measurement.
{"formula": "Ca2RhB10", "space_group": "Pbam", "property": "plasma frequency and Fermi velocity", "method": {"name": "r²SCAN", "program": "The DFT code and BoltzTraP2 26.3.1", "known_error": "In our tests on 28 metals, its plasma frequencies missed the measured ones by 13% in the median and were mostly too high, most of all in the magnets Fe and FeSn, at 1.7 and 2.6 times the measured."}, "notes": ["BoltzTraP2 interpolated the bands from 892 irreducible k-points. The sums over the Fermi surface are at 300 K, without spin–orbit coupling. The plasma frequency is Drude's, unscreened. All electrons are taken to have one mean free path λ, which isn't calculated. Correlations that make electrons heavier are left out."], "structure": {"cell": {"a": 5.701, "b": 11.405, "c": 4.176}, "sites": [["Ca", "4g", 0.2072, 0.365, 0], ["Rh", "2b", 0, 0, 0.5], ["B", "4h", 0.0518, 0.1922, 0.5], ["B", "4h", 0.118, 0.5441, 0.5], ["B", "4h", 0.1421, 0.6976, 0.5], ["B", "8i", 0.2159, 0.1185, 0.1989]], "relaxed_in": "r²SCAN", "starting_structure": "a calculated one from the Alexandria database"}, "values": {"plasma_frequency_eV": 3.1, "rms_fermi_velocity_1e5_m_per_s": 4.59, "resistivity_times_mean_free_path_1e-16_ohm_m2": 26.1, "lowest_plasma_frequency_eV": 2.29, "highest_plasma_frequency_eV": 3.97, "resistivity_times_mean_free_path_along_best_axis_1e-16_ohm_m2": 17.7, "resistivity_times_mean_free_path_along_worst_axis_1e-16_ohm_m2": 51.2}, "ground_state": {"method": "r²SCAN", "program": "dft", "energy_above_hull_meV_per_atom": 61, "magnetic_order": "none"}, "notes_on_the_results": {"notes": ["The plasma frequency is 3.97 eV along c, 2.79 along a and 2.29 along b, with a root mean square of 3.10. On their own k-mesh, these sums have 0.18 states per eV and atom at the Fermi level.", "The resistivity times λ is 17.7 × 10⁻¹⁶ Ω m² along c, 25.6 along a and 51.2 along b, with a harmonic mean of 26.1."]}, "run_times": {"this_property": ["r²SCAN single point with band energies, 7 runs (26 atoms, 180 k-points): from 12 s (bands at 320 k-points) to 40 s (bands at 892 k-points) on 16 vCPUs (AMD EPYC), summing to 2.4 min.", "BoltzTraP2, band interpolation and Boltzmann transport, 4 runs (26 atoms): from 3 s (6 bands, 64 irreducible k-points) to 7 s (6 bands, 892 irreducible k-points) on 4 vCPUs (AMD EPYC), summing to 18 s.", "Together these used 39 vCPU-minutes."]}}